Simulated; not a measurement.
{"title": "Mg in place of Ga, by its depth in H-covered GaN(0001)-2×2 with N adatoms", "sort": "surface segregation", "process": "epitaxy on GaN from the vapour, or its doping, pretreatment or contamination", "equation": "Mg (deep) + Ga (shallow) → Mg (shallow) + Ga (deep)", "surface": "H-covered GaN(0001)-2×2 with N adatoms: the face that ends in Ga, with one adatom over a hollow and one rest atom in each 2×2 unit. Each dangling bond bears H.", "series": [{"series": "surface segregation, as the face changes (dopant: Mg; its sublattice: cation sites; crystal: GaN; cover: H)", "what_changes": "the face", "here": "(0001)-2×2 with N adatoms"}, {"series": "surface segregation, as the dopant changes (its sublattice: cation sites; crystal: GaN; face: (0001)-2×2 with N adatoms; cover: H)", "what_changes": "the dopant", "here": "Mg"}], "method": {"slab": "The slab has 10 atomic layers, and was built at the bulk's r²SCAN+rVV10 lattice constants. Its lowest two layers are held, as is the underside's ending of H on three dangling bonds in four and BF₃ on the fourth. The top's reconstruction and cover were chosen, and weren't tested against others. The dopant was relaxed from the lattice's sites. No other form, such as an interstitial, was searched for. For this record DFT relaxed all but the 45 held atoms of the slab's 150 (Ga₅₉MgB₃N₆₃H₁₅F₉), in a periodic cell of 11.01 by 11.01 Å at 120° (1.05 nm²) that is 27.5 Å high.", "dft": "Plane-wave PAW DFT in our DFT code, with a cutoff of 570 eV (around which the plane waves fade out), a 2×2 mesh of k-points shifted from Γ by 0.5 and 0.5 of a step, Gaussian smearing of 0.02 eV and a dipole correction. Structures were converged on r²SCAN+rVV10's own forces, to 0.03 eV/Å unless a doubt says otherwise, by our optimiser, in which a learned potential only chooses the next point. Each energy is then a single point with a search for lower electronic states, magnetic ones included. The values in HSE06-D3(BJ), rev-vdW-DF2, RPBE and ωB97M-V are such single points on r²SCAN+rVV10's structures, and not those methods' own minima or saddles. RPBE has no dispersion term, so can put a state that dispersion binds, as it does a large adsorbed molecule, far too high.", "search": "Each slab was relaxed by DFT from the built lattice, with no search for rebuilt forms, so a lower form may exist.", "warnings": "The optimiser's points go through the program's interface for dynamics, which can warn of a trajectory's energy whenever the search jumps to an unrelated structure. A real change of electronic state at a given structure shows against its single point, and is then listed as a doubt."}, "known_errors": ["This sort of step missed our check against measurements. Against 6 measured segregation enthalpies on Si(001) and Ge(001), r²SCAN+rVV10 was off by 0.29 eV on average (53% of their mean size), and too low in 4. On the same structures the error was 0.30 eV (53%) in HSE06-D3(BJ), 0.26 eV (47%) in rev-vdW-DF2, 0.28 eV (51%) in RPBE. Of 9 differences over 0.3 eV between those cases, r²SCAN+rVV10 had the right sign in 8, and was off by 0.39 eV (72%) on average. The references are all one laboratory's, from growth that may not have reached equilibrium, and no compound was checked.", "On our structures, mostly of non-metals, VASP's single points repeated 133 of r²SCAN+rVV10's barriers to 0.008 eV on average (1% of their mean size), and 159 reaction energies to 0.012 eV (1%). A finer k-mesh moved such values by under 0.01 eV on average (under 1%), and by 0.17 eV at most.", "Segregation energies can depend more on the k-mesh than that average, where the dopant gives a carrier. A dopant can also give its carrier to the surface's own states, and its energy then needn't have levelled off by the deep reference's layer.", "Energies are electronic ones, extrapolated to no smearing, with no zero-point, thermal or entropy terms and no spin–orbit coupling. They hold for this slab and coverage, and the slab's size wasn't varied for this case."], "doubts": ["This thin slab has an unscreened field from the crystal's polarisation, which a thick film lacks. It shifts a charged dopant's energy with depth, so these values aren't a thick film's.", "Some of these results are doubtful; see the notes after them."], "values": [{"quantity": "segregation energy to the top atomic layer (a covered site), with further reactions", "definition": "The neutral slab's energy with the Mg atom there, less that with it in the fifth atomic layer, so it's negative where the shallower site is favoured. There is one Mg atom to 105 Å² of the face, so neither state is the dilute bulk's. Where a layer has several such sites, the lowest counts. In a covered site the Mg atom starts bonded to that site's H. It isn't that of the equation as written, since other bonds have changed too (in the state “Mg in the top atomic layer (a covered site)”, Ga6–H150 formed, and Mg3–H150 and Ga6–N143 parted).", "eV": {"r²SCAN+rVV10": -0.37, "HSE06-D3(BJ)": -0.91, "rev-vdW-DF2": 0.04, "RPBE": 0.15}, "agreement": "The slab's 3 methods with dispersion disagree on the sign, and span 0.95 eV, or 257% of r²SCAN+rVV10's value. RPBE, without dispersion, has the opposite sign to r²SCAN+rVV10."}, {"quantity": "segregation energy to the top atomic layer (a site that bears an adatom)", "definition": "The neutral slab's energy with the Mg atom there, less that with it in the fifth atomic layer, so it's negative where the shallower site is favoured. There is one Mg atom to 105 Å² of the face, so neither state is the dilute bulk's. Where a layer has several such sites, the lowest counts. In a covered site the Mg atom starts bonded to that site's H.", "eV": {"r²SCAN+rVV10": -0.83, "HSE06-D3(BJ)": -1.36, "rev-vdW-DF2": -0.39, "RPBE": -0.31}, "agreement": "The slab's 3 methods with dispersion agree on the sign, and span 0.97 eV, or 117% of r²SCAN+rVV10's value. RPBE, without dispersion, has the same sign as r²SCAN+rVV10."}, {"quantity": "segregation energy to the third atomic layer", "definition": "As for the value before, at this site.", "eV": {"r²SCAN+rVV10": -0.54, "HSE06-D3(BJ)": -0.54, "rev-vdW-DF2": -0.52, "RPBE": -0.57}, "agreement": "The slab's 3 methods with dispersion agree on the sign, and span 0.02 eV, or 4% of r²SCAN+rVV10's value. RPBE, without dispersion, has the same sign as r²SCAN+rVV10."}], "notes": ["In HSE06-D3(BJ) the total moment of the state “Mg in the third atomic layer” and the state “Mg in the fifth atomic layer” doesn't fit the number of electrons, since levels are partly filled over the k-points. A state with a gap may lie lower in that method."], "states": {"about": "All of these are r²SCAN+rVV10's, unless a key names another method. An atom's number is its place in the cell, and a bonded neighbour is any atom within about 1.3 times the sum of the covalent radii, which at a saddle can be a mere contact. Atoms' moments are Hirshfeld's. A slab's gap and edges are those of the whole thin slab at its k-points, surface states and underside included, so they aren't the material's own. Those points omit Γ, so they can overstate even the slab's gap, and serve only to compare states. The dipole is the whole cell's, and is positive where its positive end is on top.", "each": [{"state": "Mg in the top atomic layer (a covered site)", "formula": "Ga₅₉MgB₃N₆₃H₁₅F₉", "forms_relaxed_by_dft": 1, "bonded_neighbours_Å": {"Mg3": "N13 1.96, N15 1.96, N17 1.96"}, "bader_charges_e": {"Mg3": 1.68}, "moments_muB": {"cell": 1.0, "N143": 0.74, "N22": 0.11}, "gap_eV": {"r²SCAN+rVV10": 1.62, "HSE06-D3(BJ)": 2.51}, "band_edges_from_the_vacuum_eV": {"r²SCAN+rVV10": {"highest_filled": -5.37, "lowest_empty": -3.74}, "HSE06-D3(BJ)": {"highest_filled": -5.83, "lowest_empty": -3.31}}, "dipole_e_Å": 1.6, "positions_Å": "Mg3 0.93 1.62 18.75; N13 1.86 -0.03 18.26; N15 -0.96 1.61 18.27; N17 1.91 3.28 18.38"}, {"state": "Mg in the top atomic layer (a site that bears an adatom)", "formula": "Ga₅₉MgB₃N₆₃H₁₅F₉", "forms_relaxed_by_dft": 1, "bonded_neighbours_Å": {"Mg6": "N17 2.01, N20 2.01, N16 2.04"}, "bader_charges_e": {"Mg6": 1.7}, "moments_muB": {"cell": 1.0, "N143": 0.66, "N22": 0.21}, "gap_eV": {"r²SCAN+rVV10": 1.35, "HSE06-D3(BJ)": 2.25}, "band_edges_from_the_vacuum_eV": {"r²SCAN+rVV10": {"highest_filled": -5.43, "lowest_empty": -4.08}, "HSE06-D3(BJ)": {"highest_filled": -5.89, "lowest_empty": -3.64}}, "dipole_e_Å": 1.57, "positions_Å": "Mg6 3.66 3.20 18.97; N16 4.66 1.46 18.63; N17 1.75 3.18 18.34; N20 4.62 4.84 18.34"}, {"state": "Mg in the third atomic layer", "formula": "Ga₅₉MgB₃N₆₃H₁₅F₉", "forms_relaxed_by_dft": 2, "bonded_neighbours_Å": {"Mg28": "N42 2.06, N40 2.06, N37 2.07, N16 2.34"}, "bader_charges_e": {"Mg28": 1.7}, "gap_eV": {"r²SCAN+rVV10": 0.0, "HSE06-D3(BJ)": 0.0}, "dipole_e_Å": 1.52, "positions_Å": "N16 4.59 1.59 18.95; Mg28 4.59 1.60 16.60; N37 3.65 -0.04 15.75; N40 6.47 1.59 15.75; N42 3.65 3.22 15.75"}, {"state": "Mg in the fifth atomic layer", "formula": "Ga₅₉MgB₃N₆₃H₁₅F₉", "forms_relaxed_by_dft": 2, "bonded_neighbours_Å": {"Mg54": "N64 2.03, N65 2.03, N68 2.04, N42 2.05"}, "bader_charges_e": {"Mg54": 1.69}, "gap_eV": {"r²SCAN+rVV10": 0.0, "HSE06-D3(BJ)": 0.0}, "dipole_e_Å": 1.58, "positions_Å": "N42 3.69 3.15 15.88; Mg54 3.67 3.16 13.83; N64 4.63 1.52 13.14; N65 1.76 3.19 13.15; N68 4.62 4.84 13.15"}]}, "notes_on_the_results": {"doubts": ["As DFT relaxed the state “Mg in the top atomic layer (a covered site)”, Ga6–H150 formed, and Mg3–H150 and Ga6–N143 parted.", "The slab is bonded otherwise in the state “Mg in the top atomic layer (a covered site)” than in “Mg in the fifth atomic layer” (Ga6–H150 formed, and Mg3–H150 and Ga6–N143 parted), so the energy between them includes that rebuilding.", "In the state “Mg in the top atomic layer (a site that bears an adatom)”, Mg6–N143 has opened to 2.86 Å, so the dopant doesn't have all of that site's bonds."]}, "run_times": ["r²SCAN+rVV10 relaxation in our DFT code, with the learned potential PET-MAD choosing the steps, 6 runs (150 atoms): 650 to 3,254 s each on 16 vCPUs (AMD EPYC).", "r²SCAN+rVV10 single point in our DFT code, with a search for lower electronic states, 6 runs (150 atoms): 246 to 473 s each on 16 vCPUs (AMD EPYC).", "rev-vdW-DF2 single point in our DFT code, with a search for lower electronic states, 4 runs (150 atoms): 183 to 338 s each on 16 vCPUs (AMD EPYC).", "RPBE single point in our DFT code, with a search for lower electronic states, 4 runs (150 atoms): 166 to 305 s each on 16 vCPUs (AMD EPYC).", "HSE06-D3(BJ) single point in our DFT code, with a search for lower electronic states, 3 runs (150 atoms): 28 to 33 s each on one H200.", "ωB97M-V single point in our DFT code, with a search for lower electronic states, 2 runs (150 atoms): 66 to 69 s each on one H200.", "HSE06-D3(BJ) single point in our DFT code, with a search for lower electronic states (150 atoms): 32 s on one H100."]}